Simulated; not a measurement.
{"formula": "Cs3Sn2Br9", "space_group": "P-3m1", "property": "lattice thermal conductivity", "of": {"temperature_K": 600}, "method": {"name": "the phonons' Boltzmann equation by relaxation times, with three-phonon and isotope scattering but none by electrons, and wave-like tunnelling between branches, on forces from r²SCAN+rVV10", "program": "The DFT code and phono3py 4.13, with our own scripts for the force constants", "known_error": "In our tests near 300 K, some in PBEsol, crystals that were too anharmonic for this method or had imaginary modes came out at 0.3 to 4 times the measured value."}, "notes": ["The crystal is taken as perfectly ordered, and any mixing of its elements on one kind of site, as in a solid solution, would usually lower the conductivity, and greatly if their masses differ widely.", "An element's sites are numbered in the order in which the structure lists them.", "The supercells' electrons are smeared by 0.2 eV, which weakens any anomaly that comes from the Fermi surface.", "The values leave out spin–orbit coupling."], "caution": "Some of these results are doubtful; see the notes after them.", "structure": {"cell": {"a": 7.744, "c": 9.526}, "sites": [["Cs", "1a", 0, 0, 0], ["Cs", "2d", "1/3", "2/3", 0.3388], ["Sn", "2d", "1/3", "2/3", 0.8157], ["Br", "3e", 0.5, 0, 0], ["Br", "6i", 0.1677, 0.8323, 0.6659]], "relaxed_in": "r²SCAN+rVV10", "starting_structure": "a calculated one from the Alexandria database"}, "values": {"conductivity_W_per_m_K": null}, "ground_state": {"method": "r²SCAN+rVV10", "program": "dft", "energy_above_hull_meV_per_atom": 12, "magnetic_order": "none"}, "notes_on_the_results": {"notes": ["The conductivity isn't settled, since the fitted force constants give imaginary phonons, among them one of 81i cm⁻¹ at Γ, with 90% of its kinetic energy on Br (76% on Br1 and 15% on Br2). That may be the fit's error or a real instability.", "With the imaginary modes simply left out, phono3py gives 0.36 W/(m K) at 600 K, as a mean over directions, with principal values from 0.23 to 0.42. That is by relaxation times and tunnelling, and without four-phonon scattering. It may be far off, and counts as no value. In our test in DFT, five real crystals with modes of up to 110i cm⁻¹ came out at 0.3 to 1.9 times their measured conductivities.", "In r²SCAN+rVV10 the crystal has no gap, or one of under 0.1 eV. Heat that electrons carry, which is most of a good metal's, is left out, and so is their scattering of phonons. In our test, InAs, InSb and black phosphorus, whose calculated gaps are under 0.1 eV, came within 13% of their measured conductivities. Cu, TiC and θ-TaN came within 15% of the lattice's part in published calculations that have that scattering, but W was 4 times as high. Al was about 2 to 3.5 times as high as published even without it. TiN, HfN, TaC and NbC, which were checked for their high values, were 4 to 9 times as high as published lattice parts.", "Its harmonic spectrum, by frozen waves, leaves it unsettled whether any mode is imaginary. The lowest came out at 102i cm⁻¹ at Γ. This metal's bands cross so steeply that the k-mesh of its ground state shows a gap. In our test on such a metal, KMo₃Se₃, a strongly imaginary mode vanished with three times the k-points along its chains.", "The remaining notes are on the crystal's structure and ground state.", "The ground state's bands, in r²SCAN+rVV10, touch or overlap only slightly, and that functional can close a real gap."]}, "run_times": {"this_property": ["Drawing of randomly displaced supercells: 1 s on 4 vCPUs (AMD EPYC).", "r²SCAN+rVV10 single point, 90 runs: from 7 s (42 atoms, 2×2×2 k-mesh) to 2.4 min (70 atoms, 16 k-points) on 16 vCPUs, summing to 36 min.", "phono3py, harmonic phonons, after a fit of force constants to given forces (14 atoms, 567 q-points): 56 s on 16 vCPUs (AMD EPYC).", "phono3py, phonon Boltzmann transport by relaxation times with three-phonon scattering, after a fit of force constants to given forces (14 atoms, 567 q-points): 2.1 min on 16 vCPUs (AMD EPYC).", "Together these used 10 vCPU-hours."]}}